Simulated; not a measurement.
{"formula": "TlWSbO6", "space_group": "Ima2", "property": "effective masses", "method": {"name": "r²SCAN without spin–orbit coupling or phonons, as the bare bands' conductivity masses, averaged over each edge's carriers at 300 K", "program": "The DFT code and BoltzTraP2 26.3.1", "known_error": "We have no test on bands as narrow as its holes', whose masses depend strongly on the functional, and whose real carriers often hop as small polarons, while in our tests the electrons' masses of 12 semiconductors were 8% off HSE06's."}, "notes": ["A carrier's mass is the harmonic mean over directions.", "The distance to the next band is the least at one k-point, among the states within 0.1 eV of the edge.", "Coordinates of k are in the reciprocal axes of the conventional cell.", "The remaining notes are on the crystal's structure and ground state.", "In a wide-gap oxide of Ti, V, Nb, Ta, Mo or W, the gap in r²SCAN is typically 0 to 15% below the measured edge of absorption, by our tests."], "caution": "Some of these results are doubtful; see the notes after them.", "structure": {"cell": {"a": 7.205, "b": 10.137, "c": 7.501}, "sites": [["Tl", "4b", 0.25, 0.1474, 0], ["W", "4b", 0.25, 0.7382, 0.1857], ["Sb", "4a", 0, 0, 0.4045], ["O", "4b", 0.25, 0.0767, 0.397], ["O", "4b", 0.25, 0.6831, 0.4088], ["O", "8c", 0.0643, 0.6289, 0.716], ["O", "8c", 0.0637, 0.6279, 0.0922]], "relaxed_in": "r²SCAN", "starting_structure": "a calculated one from the Materials Project"}, "values": {"electron_mass_mₑ": 2.3, "electron_masses_by_direction_mₑ": {"along b": 1.7, "along c": 2.5, "along a": 3.1}, "electron_density_of_states_mass_mₑ": 2.2, "effective_density_of_conduction_states_at_300_K_per_cm3": 8.3e+19, "conduction_bottom_at": "Γ", "distance_to_the_next_conduction_band_eV": 0.44, "hole_mass_mₑ": 3.1, "hole_masses_by_direction_mₑ": {"along b": 2.4, "along a": 2.7, "along c": 5.3}, "hole_density_of_states_mass_mₑ": 5.2, "effective_density_of_valence_states_at_300_K_per_cm3": 3e+20, "valence_top_at": "near k = (0.23, 1, 0)", "distance_to_the_next_valence_band_eV": 0.0}, "ground_state": {"method": "r²SCAN", "program": "dft", "energy_above_hull_meV_per_atom": 0, "magnetic_order": "none"}, "notes_on_the_results": {"notes": ["HSE06 puts the valence top at zone-boundary point k = (0, 1, 0), so the holes' masses may differ from these."]}, "run_times": {"this_property": ["r²SCAN single point with band energies, 5 runs (18 atoms, 45 k-points): from 11 s (bands at 38 k-points) to 86 s (bands at 320 k-points) on 16 vCPUs (Intel Xeon), summing to 4.3 min.", "r²SCAN single point with band energies, 2 runs (18 atoms, 45 k-points): 19 s (bands at 1 k-point) and 39 s (bands at 19 k-points) on 4 vCPUs (Intel Xeon).", "BoltzTraP2, band interpolation and Boltzmann transport (18 atoms, 7 bands, 520 irreducible k-points): 20 s on 4 vCPUs (AMD EPYC).", "Together these used 74 vCPU-minutes."]}}